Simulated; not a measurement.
{"formula": "ZrPtCu", "space_group": "I4mm", "property": "orbital make-up of the electronic states", "method": {"name": "r²SCAN, with Löwdin's projections of the states", "program": "our DFT code", "known_error": "In our tests on 61 crystals, our DFT code and VASP agreed within 0.05 eV on a centre and 1 point on a share nine times in ten, but another choice of orbitals often changes a share by 10 to 60% of itself, and typically moves a centre by 0.1 eV, or by 0.3 for an early metal's d and 0.7 for a metal's p."}, "notes": ["Our DFT code projects the states on free atoms' orbitals, made orthogonal by Löwdin's method, and our own script averages over energy, so counts and shares are approximate.", "A shell's centre is the mean energy of the middle 80% of its filled states, over all its element's atoms, and its marks are the means around their 10% and 90% points. Its count includes its share of the bonds, so a formally empty shell has one too.", "Energies are from the Fermi level, and states are counted down to −12 eV, or −17 for Zr 4d. A shell may have gaps between its marks, so its centre is a mean and needn't be a level. Weight in a distant band can pull a mark far out, and the centre too.", "Densities of states are of both spins, and are converged to about 5%, except beside narrow peaks and in dips. Those at the Fermi level are averaged over about 0.1 eV, so beside a steep edge they take in its tail.", "The rest of the states lies in shells that aren't named, such as most elements' outer s, or in no orbital, as between the atoms. Most metals' empty p shells aren't projected on, so their neighbours' counts and shares take in part of that weight.", "These states are calculated without spin–orbit coupling, which would split Pt 5d."], "values": {"filled_shells": {"Zr 4d": {"electrons_per_atom": 3.1, "centre_eV": -3.05, "lower_mark_eV": -5.5, "upper_mark_eV": -0.6}, "Pt 5d": {"electrons_per_atom": 8.9, "centre_eV": -3.83, "lower_mark_eV": -5.2, "upper_mark_eV": -2.0}, "Cu 3d": {"electrons_per_atom": 9.7, "centre_eV": -3.28, "lower_mark_eV": -4.6, "upper_mark_eV": -2.4}}, "states_at_the_fermi_level_per_eV_per_atom": 0.38, "mean_states_per_eV_per_atom_in_ranges_from_the_fermi_level": {"−1.5 to 0 eV": 0.43, "−0.3 to 0 eV": 0.36, "0 to 0.3 eV": 0.43, "0 to 1.5 eV": 0.57}, "shares_at_the_fermi_level_percent": {"Zr 4d": 53, "Pt 5d": 14, "Cu 3d": 3, "the rest": 30}, "states_at_the_fermi_level_per_eV_per_atom_of_its_element": {"Zr 4d": 0.6, "Pt 5d": 0.16, "Cu 3d": 0.037}}, "structure": {"cell": {"a": 3.445, "c": 8.33}, "sites": [["Zr", "2a", 0, 0, 0], ["Pt", "2a", 0, 0, 0.3392], ["Cu", "2a", 0, 0, 0.6724]], "relaxed_in": "r²SCAN", "starting_structure": "a calculated one from the Alexandria database"}, "ground_state": {"method": "r²SCAN", "program": "our DFT code", "energy_above_hull_meV_per_atom": 73, "magnetic_order": "none"}, "notes_on_the_results": {"notes": ["Within 1.5 eV of the Fermi level the density of states, per eV and atom and averaged over about 0.1 eV, is highest (0.98) at +1.10 eV. Within 1.5 eV of the Fermi level it is lowest (0.28) at −0.60 eV."]}, "run_times": {"this_property": ["Our DFT code, r²SCAN single point with density of states (3 atoms, 11×11×11 k-mesh, 21×21×21 k-mesh for the density of states): 34 s on 4 vCPUs (AMD EPYC)."]}}